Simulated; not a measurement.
{"formula": "ZrCo4Zn8", "space_group": "I4/mmm", "property": "magnetic ground state among collinear orders", "method": {"name": "r²SCAN", "program": "dft", "known_error": "On metals of V to Ni other than oxides and halides in our tests, it told rightly whether a magnet has a net moment or is an antiferromagnet in 82 of 96, made strong magnets' net moments 14% too large on average, and gave moments to 13 of 22 that have no magnetic order. Its competing phases and elements may have used any of our builds. Put on one zero, their energies agreed within 0.13 meV per atom in nine of ten, but about one magnetic run in fifty ended in another state."}, "notes": ["The moments are spins alone, and a site's is that within a sphere whose radius is about 0.4 of its atom's shortest bond.", "Moments that are too large can reverse the polarisation's sign, as they do in iron.", "r²SCAN puts the magnetic metals Cr, Fe and Co too low in energy beside many of their compounds, so one that has been made can seem unstable, most of all where that element is among its competing phases.", "In our tests r²SCAN made most magnetic metals' net moments too large, a few by over half. A weak moment can be several times too large, and even a large one may not be real."], "caution": "Some of these results are doubtful; see the notes after them.", "structure": {"cell": {"a": 8.518, "c": 4.843}, "sites": [["Zr", "2a", 0, 0, 0], ["Co", "8f", 0.25, 0.25, 0.25], ["Zn", "8i", 0.3389, 0, 0], ["Zn", "8j", 0.2801, 0.5, 0]], "relaxed_in": "r²SCAN", "starting_structure": "a calculated one from the Alexandria database"}, "values": {"magnetic_order": "ferromagnetic", "kind_of_order_is_decided_in_this_method": true, "net_moment_μB_per_formula_unit": 6.16, "magnetisation_T": 0.41, "site_moments_μB": {"Zr": 0.2, "Co": 1.56}, "spin_polarisation_at_fermi_level_percent": -3, "list_of_orders": [{"order": "parallel spins", "energy_meV_per_magnetic_atom": 0}, {"order": "spins opposed in none of the Co–Co pairs at 2.42 Å, 1/4 at 4.26 Å and half at 6.02 Å", "energy_meV_per_magnetic_atom": 8.0}, {"order": "spins opposed in none of the Co–Co pairs at 2.42 Å, half at 4.26 Å and all at 6.02 Å", "energy_meV_per_magnetic_atom": 22}, {"order": "spins opposed in none of the Co–Co pairs at 2.42 Å, half at 4.26 Å and half at 6.02 Å", "energy_meV_per_magnetic_atom": 22}, {"order": "spins opposed in all of the Co–Co pairs at 2.42 Å, all at 4.26 Å and none at 6.02 Å", "energy_meV_per_magnetic_atom": 182}]}, "ground_state": {"method": "r²SCAN", "program": "dft", "energy_above_hull_meV_per_atom": 31}, "notes_on_the_results": {"notes": ["By their coarse meshes of k-points, the list's energies can be several meV off.", "The polarisation is averaged over about 0.1 eV, and is negative since it favours the minority spin.", "This is the lowest state found from 12 collinear starts. The list's distances and energies, per Co, are from rougher runs with fewer k-points, on the structure relaxed from parallel spins. With the two compared states relaxed and with the full k-points, the best other state of short period (spins opposed in none of the pairs at 2.42 Å, half at 4.26 Å and all at 6.02 Å) lies 19.4 meV per Co higher. An order that turns over less often, as with two layers up and two down, or unevenly, as with one spin in four, lies closer to parallel spins, at +7.9 meV per Co with the full k-points, but isn't counted as the best other state. At least one more order whose period is longer than the shortest in its direction lies closer too, and isn't counted either. The list leaves out further states, from +42 up."]}}